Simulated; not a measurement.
{"series": "Ru(0001) | about 3 O atoms per nm² | another conductor", "what_changes": "that conductor, and with it the match of the lattices", "about": "These values are gathered from the members' own records, and the series may have further members that aren't given here. A pair of members is compared in the methods that have both. The methods disagree on it if two put it in opposite orders, each by more than any stated margin, and it's otherwise too close to tell if one is within that margin. Signs are counted likewise. A percentage is null where the mean size is within the margin. Agreement between methods doesn't show that they're right.", "quantities": [{"quantity": "the specific resistance at 300 K, in fΩ m²", "methods_and_checks": [{"for": ["Cu(111)", "Mo(110)", "NiAl(110)", "Rh(111)", "Ru(0001)", "RuAl(110)"], "about": "Landauer transmission at zero bias between perfect leads, by plane-wave DFT, with every method on one structure. The value is 1/G − (1/G₁ + 1/G₂)/2, where G₁ and G₂ are the ballistic conductances of the two leads alone. A join with foreign atoms is in the lowest form that was found with the conductors' faces free to rearrange, and not as a process would leave it. Leads of one conductor are aligned or twinned, so their clean join has no ordinary grain boundary and little or no resistance, whereas two conductors' has its own. Its values can differ twofold between nearly tied forms, or between repeats. This method missed its lab check. On sharp joins of 27 pairs of elemental metals, the main method differed from the resistances measured in cold, mostly sputtered multilayers by a factor of 1.8 on average, with 16 too high, and several off by over threefold. A magnet counted by a quarter of the sum of its two spins' resistances. Without the 4 pairs that mix most in those samples the mean factor was 1.6. Where two pairs' measurements differ by over 75%, it ordered them rightly 83% of the time. Through a layer of h-BN it was many orders of magnitude under the one measurement, whose transferred sheet may not have been in clean contact. We found no usable measurement for a conducting liner, a residue or a compound's join."}, {"for": ["Co(0001)"], "about": "Landauer transmission at zero bias between perfect leads, by plane-wave DFT, with every method on one structure. The value is 1/G − (1/G₁ + 1/G₂)/2, where G₁ and G₂ are the ballistic conductances of the two leads alone. In a magnet each spin's resistance is found alone, and the two are combined in parallel. A join with foreign atoms is in the lowest form that was found with the conductors' faces free to rearrange, and not as a process would leave it. Leads of one conductor are aligned or twinned, so their clean join has no ordinary grain boundary and little or no resistance, whereas two conductors' has its own. Its values can differ twofold between nearly tied forms, or between repeats. This method missed its lab check. On sharp joins of 27 pairs of elemental metals, the main method differed from the resistances measured in cold, mostly sputtered multilayers by a factor of 1.8 on average, with 16 too high, and several off by over threefold. A magnet counted by a quarter of the sum of its two spins' resistances. Without the 4 pairs that mix most in those samples the mean factor was 1.6. Where two pairs' measurements differ by over 75%, it ordered them rightly 83% of the time. Through a layer of h-BN it was many orders of magnitude under the one measurement, whose transferred sheet may not have been in clean contact. We found no usable measurement for a conducting liner, a residue or a compound's join."}], "members": [{"member": "Cu(111)", "note": "It has 2.7 per nm². 13:12 cells of Cu:Ru, with their closest rows 16° apart and strains of up to 1.4%. From the bottom up, the repeat's layers of atoms around the O are 13 Cu / 13 Cu / 1 O / 11 Cu / 1 O / 12 Ru / 12 Ru, with 2.1, 1.1, 1.1, 1.0, 1.2 and 2.1 Å between their mean heights. The plane there that the fewest bonds between the leads' atoms cross has 71% as many as in the lower crystal, counting a bond as fading from 2.72 to 3.04 Å. Other forms, in r²SCAN: 0.959 (0.02 J/m² higher) and 0.849 (0.03 J/m² higher).", "r²SCAN": 0.961, "PBEsol": 0.957, "LAK": 0.965}, {"member": "Co(0001)"}, {"member": "Mo(110)", "note": "It has 3.1 per nm². 14:15 cells of Mo:Ru, with their closest rows 11° apart and strains of up to 1.4%. From the bottom up, the repeat's layers of atoms around the O are 14 Mo / 14 Mo / 3 O / 13 Mo / 15 Ru, with 2.2, 1.5, 0.9 and 2.3 Å between their mean heights. The plane there that the fewest bonds between the leads' atoms cross has 77% as many as in the lower crystal, counting a bond as fading from 2.77 to 3.1 Å. Other forms, in r²SCAN: 0.949 (0.05 J/m² higher) and 0.936 (0.05 J/m² higher).", "r²SCAN": 0.978, "PBEsol": 0.931, "LAK": 1.04}, {"member": "NiAl(110)", "note": "It has 2.4 per nm². 13:7 cells of Ru:NiAl, with their closest rows 0° apart and strains of up to 1.1%. From the bottom up, the repeat's layers of atoms around the O are 13 Ru / 6 Al + 6 Ni + 2 O / 7 Al + 7 Ni / 7 Al + 7 Ni, with 2.2, 2.1 and 2.0 Å between their mean heights. The plane there that the fewest bonds between the leads' atoms cross has 83% as many as in the lower crystal, counting a bond as fading from 2.72 to 3.03 Å. Other forms, in r²SCAN: 1.34 (0.00 J/m² higher) and 1.32 (0.06 J/m² higher, and with moments of up to 0.3 μB).", "r²SCAN": 1.34, "PBEsol": 1.32, "LAK": 1.36}, {"member": "Rh(111)", "note": "It has 3.5 per nm². 9:9 cells of Ru:Rh, with their closest rows 0° apart and strains of up to 0.3%. From the bottom up, the repeat's layers of atoms around the O are 9 Ru / 9 Ru / 1 O / 8 Rh / 1 O / 9 Rh / 9 Rh, with 2.1, 1.1, 1.1, 1.2, 1.0 and 2.2 Å between their mean heights. The plane there that the fewest bonds between the leads' atoms cross has 89% as many as in the lower crystal, counting a bond as fading from 2.77 to 3.09 Å. Other forms, in r²SCAN: 0.388 (0.00 J/m² higher, and with moments of up to 0.2 μB) and 0.418 (0.02 J/m² higher).", "r²SCAN": 0.423, "PBEsol": 0.416, "LAK": 0.437}, {"member": "Ru(0001)", "note": "It has 3.5 per nm². From the bottom up, the repeat's layers of atoms around the O are 9 Ru / 9 Ru / 1 O / 8 Ru / 1 O / 9 Ru / 9 Ru, with 2.1, 1.0, 1.1, 1.1, 1.0 and 2.1 Å between their mean heights. The plane there that the fewest bonds between the leads' atoms cross has 89% as many as in the lower crystal, counting a bond as fading from 2.72 to 3.04 Å.", "r²SCAN": 0.195, "PBEsol": 0.198, "LAK": 0.195}, {"member": "RuAl(110)", "note": "It has 3.1 per nm². 15:8 cells of Ru:RuAl, with their closest rows 0° apart and strains of up to 2.0%. From the bottom up, the repeat's layers of atoms around the O are 15 Ru / 15 Ru / 7 Al + 7 Ru + 3 O / 8 Al + 8 Ru, with 2.1, 2.2 and 2.2 Å between their mean heights. The plane there that the fewest bonds between the leads' atoms cross has 67% as many as in the lower crystal, counting a bond as fading from 2.72 to 3.04 Å. Other forms, in r²SCAN: 1.42 (0.06 J/m² higher) and 1.35 (0.06 J/m² higher).", "r²SCAN": 1.35, "PBEsol": 1.3, "LAK": 1.41}]}, {"quantity": "the least work of separation that was found, with the foreign atoms free to take either face, in J/m²", "methods_and_checks": ["Plane-wave DFT, at 0 K, with the other methods as single points. A join with foreign atoms is in the lowest form that was found with the conductors' faces free to rearrange, and not as a process would leave it. Leads of one conductor are aligned or twinned, so their clean join has no ordinary grain boundary and little or no resistance, whereas two conductors' has its own. Its values can differ twofold between nearly tied forms, or between repeats. The work of separation is the least that was found for a cut at the join, with the foreign atoms free to take any place on either face, so a fast crack may need more. The leads' atoms only relax after each such move, though that can rebuild a face. None comes from or goes to the bulk on parting, so the faces keep any vacancies of the join. Works of adhesion missed our lab check, on 12 similar pairs, nearly all with Cu. Clean cells at 0 K differed from the measurements, most of which were made hot, by 99% of their size on average (10 too high)."], "members": [{"member": "Cu(111)", "note": "It has 2.7 per nm². 13:12 cells of Cu:Ru, with their closest rows 16° apart and strains of up to 1.4%. From the bottom up, the repeat's layers of atoms around the O are 13 Cu / 13 Cu / 1 O / 11 Cu / 1 O / 12 Ru / 12 Ru, with 2.1, 1.1, 1.1, 1.0, 1.2 and 2.1 Å between their mean heights. The plane there that the fewest bonds between the leads' atoms cross has 71% as many as in the lower crystal, counting a bond as fading from 2.72 to 3.04 Å.", "r²SCAN": 2.53, "PBEsol": 2.65, "RPBE": 1.69}, {"member": "Co(0001)"}, {"member": "Mo(110)", "note": "It has 3.1 per nm². 14:15 cells of Mo:Ru, with their closest rows 11° apart and strains of up to 1.4%. From the bottom up, the repeat's layers of atoms around the O are 14 Mo / 14 Mo / 3 O / 13 Mo / 15 Ru, with 2.2, 1.5, 0.9 and 2.3 Å between their mean heights. The plane there that the fewest bonds between the leads' atoms cross has 77% as many as in the lower crystal, counting a bond as fading from 2.77 to 3.1 Å.", "r²SCAN": 3.9, "PBEsol": 4.17, "RPBE": 3.15}, {"member": "NiAl(110)", "note": "It has 2.4 per nm². 13:7 cells of Ru:NiAl, with their closest rows 0° apart and strains of up to 1.1%. From the bottom up, the repeat's layers of atoms around the O are 13 Ru / 6 Al + 6 Ni + 2 O / 7 Al + 7 Ni / 7 Al + 7 Ni, with 2.2, 2.1 and 2.0 Å between their mean heights. The plane there that the fewest bonds between the leads' atoms cross has 83% as many as in the lower crystal, counting a bond as fading from 2.72 to 3.03 Å. On parting, 1 Al of the leads moved by over 1 Å (up to 1.8), and the work includes whatever that rebuilding gains.", "r²SCAN": 3.02, "PBEsol": 3.11, "RPBE": 2.35}, {"member": "Rh(111)", "note": "It has 3.5 per nm². 9:9 cells of Ru:Rh, with their closest rows 0° apart and strains of up to 0.3%. From the bottom up, the repeat's layers of atoms around the O are 9 Ru / 9 Ru / 1 O / 8 Rh / 1 O / 9 Rh / 9 Rh, with 2.1, 1.1, 1.1, 1.2, 1.0 and 2.2 Å between their mean heights. The plane there that the fewest bonds between the leads' atoms cross has 89% as many as in the lower crystal, counting a bond as fading from 2.77 to 3.09 Å. On parting, 1 Rh of the leads moved by over 1 Å (up to 2.8), and the work includes whatever that rebuilding gains.", "r²SCAN": 3.31, "PBEsol": 3.61, "RPBE": 2.46}, {"member": "Ru(0001)", "note": "It has 3.5 per nm². From the bottom up, the repeat's layers of atoms around the O are 9 Ru / 9 Ru / 1 O / 8 Ru / 1 O / 9 Ru / 9 Ru, with 2.1, 1.0, 1.1, 1.1, 1.0 and 2.1 Å between their mean heights. The plane there that the fewest bonds between the leads' atoms cross has 89% as many as in the lower crystal, counting a bond as fading from 2.72 to 3.04 Å. On parting, 1 Ru of the leads moved by over 1 Å (up to 2.8), and the work includes whatever that rebuilding gains.", "r²SCAN": 4.27, "PBEsol": 4.63, "RPBE": 3.44}, {"member": "RuAl(110)", "note": "It has 3.1 per nm². 15:8 cells of Ru:RuAl, with their closest rows 0° apart and strains of up to 2.0%. From the bottom up, the repeat's layers of atoms around the O are 15 Ru / 15 Ru / 7 Al + 7 Ru + 3 O / 8 Al + 8 Ru, with 2.1, 2.2 and 2.2 Å between their mean heights. The plane there that the fewest bonds between the leads' atoms cross has 67% as many as in the lower crystal, counting a bond as fading from 2.72 to 3.04 Å. On parting, 1 Al of the leads moved by over 1 Å (up to 1.1), and the work includes whatever that rebuilding gains.", "r²SCAN": 3.49, "PBEsol": 3.66, "RPBE": 2.81}]}]}